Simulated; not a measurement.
{"formula": "Zr6Ru5Ir", "space_group": "Immm", "property": "optical response and colour of a metal", "method": {"name": "r²SCAN", "program": "dft", "known_error": "In our tests on 21 metals, its reflectance near 633 nm missed the measured one by 4 percentage points in the median, but by 19 to 28 in copper, TiN and AuAl₂, and in an earlier test by 38 in VN."}, "notes": ["The spectrum is that of independent particles, without local fields or spin–orbit coupling. The free electrons' damping isn't calculated, but taken as 0.1 eV. The transitions between bands are smeared by 0.1 eV, and their lifetimes, which would smooth peaks and dips, are left out.", "A reflectance is a flat surface's at normal incidence, and the colour is that of its mirror reflection in daylight. They and ε are means over polarisations. The film is free-standing and has that mean ε, and the sunlight is AM1.5G. The sphere is far smaller than the wavelength, and a value for a range is a mean over photon energy. The dip is the lowest clear local minimum from 390 to 750 nm, and its place is only rough.", "The lowest plasmon is taken as the first energy at which ε₁ rises through zero with an ε₂ under 2, or under 5 if that zero is sharp. The strongest peak of energy loss can lie far higher. Over 8 eV ε₁ often grazes zero, so the plasmon can be many eV wide, and another zero could have counted. Its energy hasn't been tested against measurement."], "structure": {"cell": {"a": 4.61, "b": 6.545, "c": 13.828}, "sites": [["Zr", "4g", 0, 0.2478, 0], ["Zr", "8l", 0, 0.2511, 0.3325], ["Ru", "2b", 0, 0.5, 0.5], ["Ru", "4i", 0, 0, 0.1667], ["Ru", "4j", 0.5, 0, 0.3337], ["Ir", "2c", 0.5, 0.5, 0]], "relaxed_in": "r²SCAN", "starting_structure": "a calculated one from the Alexandria database"}, "values": {"unscreened_plasma_energy_of_free_electrons_eV": 4.34, "least_unscreened_plasma_energy_over_polarisations_eV": 4.21, "polarisation_of_plasmon_and_onset": "none, as they are those of the mean ε", "lowest_plasmon_eV": 11.87, "interband_onset_eV": null, "reflectance_percent": {"450 nm": 47, "550 nm": 47, "633 nm": 52, "650 nm": 53}, "permittivity_at_633_nm": {"ε1": 2.1, "ε2": 20}, "dip_in_reflectance": {"wavelength_nm": 480, "reflectance_percent": 46}, "interband_ε2": {"0.5 eV": 54, "0.75 eV": 39, "1 eV": 29, "1.25 eV": 26, "1.5 eV": 26, "2 eV": 19, "3 eV": 19, "5 eV": 14}, "colour_CIELAB": {"L*": 75, "a*": 3, "b*": 1, "C*": 3}, "sunlight_absorbed_by_an_opaque_piece_percent": 44, "daylight_through_a_10_nm_film_percent": 25, "width_of_hyperbolic_range_eV": 0.0, "absorption_of_a_small_sphere_in_water_um2_per_um3": {"400 to 700 nm": 11, "700 to 1350 nm": 5.0}, "mean_interband_ε2_from_800_to_2500_nm": 33}, "ground_state": {"method": "r²SCAN", "program": "dft", "energy_above_hull_meV_per_atom": 17, "magnetic_order": "none"}, "notes_on_the_results": {"notes": ["The free electrons' plasma energy is 4.34 eV (4.3 along a, 4.5 along b and 4.2 along c). The mean ε₁ first rises through zero at 1.15 eV, but with an ε₂ of 28 that is too damped to count as a plasmon. The lowest zero that is sharp, or has little loss, is the plasmon at 11.87 eV.", "Up to 8 eV, the mean ε₂ of the transitions between bands has a local peak of 24 at 3.7 eV. It is already over 1 at 0.3 eV, the lowest energy that is looked at, so no onset is given. A clear window, in which it stays under 1 just above the plasmon, is looked for only where the plasmon lies under 5 eV.", "The absorption of a small sphere of it in water has no strong, clear peak between 0.5 and 5 eV, but rises to 39 μm² per μm³ by 5 eV. The sphere's plasmon needs ε₁ near −3.5 and a small ε₂.", "From 1.11 eV to 1.24 eV, ε₁ is negative for one polarisation and positive for another. But to count as hyperbolic it has to be larger in size than ε₂ in both, and no such range is 0.05 eV wide. Within that stretch it comes nearest at 1.18 eV, where ε is 2.1 + 28i along a, −2.0 + 27i along b and 2.0 + 27i along c."]}, "run_times": {"this_property": ["r²SCAN single point with independent-particle optics (12 atoms, 320 k-points, 160-point k-mesh for the optics, 208 bands, k·p interpolation between the k-points): 4.2 min on 4 vCPUs (AMD EPYC)."]}}